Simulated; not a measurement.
{"formula": "YSnOSe2", "space_group": "P4/nmm", "property": "one free layer's structure and bands, and the energy to peel it off the crystal", "method": {"name": "r²SCAN+rVV10", "program": "dft", "known_error": "In our tests its exfoliation energies lay within the wide scatter of measurements for three crystals and 35% under the one measurement for a fourth, and of gapless layers only graphene has been compared, whose work function it put 0.3 eV too low."}, "notes": ["The layer's values leave out spin–orbit coupling.", "The layer was relaxed with about 14 Å of vacuum between its images, keeping its symmetry, and wasn't tested for distortions or unstable vibrations. Its cell is converged to about 0.3% by its stress, with any steps made between relaxations in fixed cells.", "The space group and the ground state are the bulk crystal's, as are the sizes of the errors in the later notes, though their warnings about the method hold for the layer too."], "caution": "Some of these results are doubtful; see the notes after them.", "structure": {"free_layer": {"layer_group_in_its_standard_setting": "p4/nmm", "cell": {"a": 3.853, "b": 3.853, "gamma": 90.0}, "columns": ["element", "x", "y", "height_Å"], "atoms": [["Y", 0.5, 0.5, -1.129], ["Y", 0.0, 0.0, 1.129], ["Sn", 0.0, 0.0, -5.228], ["Sn", 0.5, 0.5, 5.228], ["O", 0.0, 0.5, 0.0], ["O", 0.5, 0.0, 0.0], ["Se", 0.5, 0.5, -5.96], ["Se", 0.0, 0.0, -2.697], ["Se", 0.5, 0.5, 2.697], ["Se", 0.0, 0.0, 5.96]], "relaxed_in": "r²SCAN+rVV10"}, "bulk_crystal": {"origin_choice": 2, "cell": {"a": 3.862, "c": 14.909}, "sites": [["Y", "2c", 0.25, 0.25, 0.0755], ["Sn", "2c", 0.25, 0.25, 0.6495], ["O", "2a", 0.75, 0.25, 0], ["Se", "2c", 0.25, 0.25, 0.3972], ["Se", "2c", 0.25, 0.25, 0.8196]], "relaxed_in": "r²SCAN+rVV10", "starting_structure": "a calculated one from the Alexandria database"}}, "values": {"exfoliation_energy_meV_per_Å2": 24.0, "exfoliation_energy_meV_per_atom": 36, "layer_band_gap_eV": 0.0, "layer_states_at_fermi_level_per_eV_per_atom": 0.11, "layer_work_function_eV": 5.11, "layer_magnetic_order": "none", "layer_thickness_between_outermost_nuclei_Å": 11.92, "layer_strain_when_freed_percent": -0.2, "layer_spacing_in_the_crystal_Å": 14.91, "shortest_contact_between_layers_Å": 3.76}, "ground_state": {"method": "r²SCAN+rVV10", "program": "dft", "energy_above_hull_meV_per_atom": 34, "magnetic_order": "none"}, "notes_on_the_results": {"notes": ["The shortest contact between the crystal's layers is Sn–Se, which may be partly a chemical bond, unlike those in the van der Waals crystals of our tests."]}, "run_times": {"this_property": ["r²SCAN+rVV10 single point, 7 runs (10 atoms): from 11 s to 25 s (both of those: 980 k-points) on 16 vCPUs (AMD EPYC), summing to 2.0 min.", "r²SCAN+rVV10 single point, 2 runs (10 atoms, cell with vacuum): 24 s (196 k-points) and 24 s (225 k-points) on 4 vCPUs (AMD EPYC).", "r²SCAN+rVV10 relaxation in a fixed cell, 3 runs (10 atoms, 196 k-points, cell with vacuum): from 13 s to 15 s (both of those: 4 steps) on 16 vCPUs (AMD EPYC), summing to 42 s.", "r²SCAN+rVV10 single point with band energies (10 atoms, 225 k-points, bands at 77 k-points, cell with vacuum): 15 s on 16 vCPUs (AMD EPYC).", "Together these used 50 vCPU-minutes."]}}